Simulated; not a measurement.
{"formula": "BaGa2O4", "space_group": "P6_3", "property": "spin–orbit splittings at the band edges", "method": {"name": "r²SCAN with spin–orbit coupling", "program": "dft", "known_error": "In our tests on 11 semiconductors with no atom heavier than tellurium, r²SCAN's split-off energies were typically 5% under the measured ones (in Carrier and Wei, arXiv:cond-mat/0403409), while its gaps are usually too narrow, and its spin splittings have had only one test against measurement (Sakano et al., arXiv:1205.3005)."}, "notes": ["The bands, and so the gap, were made self-consistent with spin–orbit coupling, with no atom moved.", "The remaining notes are on the crystal's structure and ground state.", "The gap in r²SCAN is typically 20 to 30% too narrow, by our tests."], "values": {"r²SCAN_gap_without_the_coupling_eV": 3.76, "r²SCAN_gap_with_the_coupling_eV": 3.75, "valence_top_at": "Γ", "conduction_bottom_at": "Γ", "valence_spin_splitting_meV": 0, "valence_spin_splitting_coefficient_α_eV_Å": "under 0.05", "conduction_spin_splitting_meV": 0, "conduction_spin_splitting_coefficient_α_eV_Å": "under 0.05"}, "structure": {"cell": {"a": 10.719, "c": 8.836}, "sites": [["Ba", "2a", 0, 0, 0], ["Ba", "6c", 0.018, 0.5078, 0.4805], ["Ga", "2b", "1/3", "2/3", 0.283], ["Ga", "2b", "1/3", "2/3", 0.7056], ["Ga", "6c", 0.1493, 0.8258, 0.7879], ["Ga", "6c", 0.152, 0.8228, 0.1726], ["O", "2b", "1/3", "2/3", 0.4947], ["O", "6c", 0.0014, 0.6851, 0.6728], ["O", "6c", 0.0072, 0.8327, 0.271], ["O", "6c", 0.0763, 0.7721, 0.9804], ["O", "6c", 0.1696, 0.6672, 0.2295], ["O", "6c", 0.1746, 0.4955, 0.7631]], "relaxed_in": "r²SCAN", "starting_structure": "a calculated one from the Materials Project"}, "ground_state": {"method": "r²SCAN", "program": "dft", "energy_above_hull_meV_per_atom": 6, "magnetic_order": "none"}, "notes_on_the_results": {"notes": ["Without the coupling, neither edge is a threefold level that lies clear of the other bands, so no split-off energy is given.", "Spins at the valence edge: the band's two branches lie within 1 meV of each other. Near Γ they have no splitting that is linear in k, or one with a coefficient under 0.05 eV Å. The fit gives about 0.025, which is too small to be resolved here.", "Spins at the conduction edge: the band's two branches lie within 1 meV of each other. Near Γ they have no splitting that is linear in k, or one with a coefficient under 0.05 eV Å.", "The remaining notes are on the crystal's structure and ground state.", "The crystal lies 6 meV per atom above another structure of this formula, one built by analogy with a form of BaFe₂O₄, in space group Cmc2_1."]}, "run_times": {"this_property": ["r²SCAN+SOC single point with band energies (56 atoms, 3×3×3 k-mesh, with a search for the band edges over many further k-points): 5.6 min on 16 vCPUs (AMD EPYC)."]}}